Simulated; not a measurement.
{"formula": "Rb2AgPuCl6", "space_group": "I4/m", "property": "magnetic ground state among collinear orders", "method": {"name": "r²SCAN+U (U = 1 eV on Pu)", "program": "dft", "known_error": "Our tests don't give its error for the magnetic order of a compound of Np or Pu, and it can choose the wrong order, or give one to a crystal that really has none."}, "notes": ["The moments are spins alone, and a site's is that within a sphere whose radius is about 0.4 of its atom's shortest bond.", "The values with spin–orbit coupling rest on a further run, with no atom moved and the spins started along c. All the others leave it out. A small change in an actinide's spin doesn't show that the coupling matters little.", "The moments on plutonium are the spins alone, without the orbital moment, which opposes the spin and is usually as large or larger. The real moments on plutonium, and their order, may be quite different, or they may vanish. With five 5f electrons plutonium's real moment is about 1 μB at most, and with six it is zero, so a larger spin here doesn't mean a larger real moment.", "With spin–orbit coupling a gap in r²SCAN+U is usually too narrow, so it needn't be nearer the real one than the gap without."], "caution": "Some of these results are doubtful; see the notes after them.", "structure": {"cell": {"a": 7.427, "c": 11.055}, "sites": [["Rb", "4d", 0, 0.5, 0.25], ["Ag", "2a", 0, 0, 0], ["Pu", "2b", 0, 0, 0.5], ["Cl", "4e", 0, 0, 0.2521], ["Cl", "8h", 0.186, 0.3147, 0]], "relaxed_in": "r²SCAN+U (U = 1 eV on Pu)", "starting_structure": "a calculated one from the Open Quantum Materials Database"}, "values": {"magnetic_order": "ferromagnetic", "kind_of_order_is_decided_in_this_method": false, "net_moment_μB_per_formula_unit": 5.0, "magnetisation_T": 0.19, "site_moments_μB": {"Pu": 4.71}, "with_spin_orbit": {"sizes_of_spin_moments_μB": {"Pu": 4.55}, "net_spin_moment_μB_per_formula_unit": 4.86}, "without_it_on_the_same_k_points": {"sizes_of_spin_moments_μB": {"Pu": 4.71}, "net_spin_moment_μB_per_formula_unit": 5.0}, "list_of_orders": [{"order": "parallel spins", "energy_meV_per_magnetic_atom": 0}, {"order": "spins opposed in all of the Pu–Pu pairs at 7.43 Å and half at 7.62 Å", "energy_meV_per_magnetic_atom": 0.2}, {"order": "spins opposed in half of the Pu–Pu pairs at 7.43 Å and half at 7.62 Å", "energy_meV_per_magnetic_atom": 0.2}, {"order": "spins opposed in none of the Pu–Pu pairs at 7.43 Å and all at 7.62 Å", "energy_meV_per_magnetic_atom": 0.5}]}, "ground_state": {"method": "r²SCAN+U", "program": "dft", "energy_above_hull_meV_per_atom": 28}, "notes_on_the_results": {"notes": ["By their coarse meshes of k-points, the list's energies can be several meV off.", "The magnetic order is undecided, since the lowest states are too close to rank with confidence. One of them has opposed spins and no net moment, and the values are for another. The spins lie 7.4 Å or more apart and hardly couple, so they would be paramagnetic at all but the lowest temperatures.", "This is the lowest state found from four collinear starts. The list's distances and energies, per Pu, are from rougher runs with fewer k-points, on the structure relaxed from parallel spins. With the full k-points, and relaxed only where that promised a gain, the best other state lies 0.2 meV per Pu higher.", "The electrons with a U may settle in several states, and this is the lowest that a search found in this cell."]}}